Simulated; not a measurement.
{"formula": "MgAl2O4", "space_group": "Fd-3m", "property": "surface energy and band edges", "of": {"face": "(1 1 0)", "termination": "half a plane of Al, with O at 0.16 Å beneath it as cut"}, "method": {"name": "r²SCAN on a slab, with HSE06 for the band edges that are marked so", "program": "dft", "known_error": "In our tests on ten faces, ionisation energies were on average 0.4 eV off in HSE06 and 0.8 in r²SCAN, and up to 1.1 and 1.7 too low (MgO), and seven faces' affinities 0.3 and 0.4 eV off on average, and up to 0.9 and 1.2; the surface energy is untested."}, "notes": ["The band edges are the crystal's own, and leave out the face's states in the gap.", "The cut leaves half of one plane on each side, and a face that ends in a whole plane can have very different values.", "The cut breaks 13.0 Al–O (1.92 Å) and 8.7 Mg–O (1.94 Å) bonds per nm², for the two new faces together.", "The slab is bare and stoichiometric. A learned potential (PET-OMat) chose its cut and starting positions, from which r²SCAN relaxed it, with its middle held. A reconstruction may have been missed.", "The remaining notes are on the crystal's structure and ground state.", "The gap in r²SCAN is typically 20 to 30% too narrow, by our tests."], "caution": "Some of these results are doubtful; see the notes after them.", "values": {"surface_energy_J_per_m2": 2.09, "ionisation_energy_eV": 7.28, "electron_affinity_eV": 1.08, "ionisation_energy_hse06_eV": 8.01, "electron_affinity_hse06_eV": 0.83, "gap_at_face_eV": 4.33, "filled_surface_states_above_valence_top_eV": 0.48, "empty_surface_states_below_conduction_bottom_eV": 1.39, "tensile_surface_stress_averaged_over_directions_N_per_m": -0.1, "outer_atoms_move_out_from_slab_middle_A": {"Al": -0.35}}, "measured": ["Measured on MgAl2O4 (spinel, Fd-3m): mean surface energy 1.8 J/m² (surface enthalpy, derived indirectly, oxide melt solution calorimetry).", "Measured on MgAl2O4 (spinel, Fd-3m): mean surface energy 1.8 J/m² (surface enthalpy, average over faces, derived indirectly, oxide melt solution calorimetry)."], "structure": {"origin_choice": 2, "cell": {"a": 8.084}, "sites": [["Mg", "8a", 0.125, 0.125, 0.125], ["Al", "16d", 0.5, 0.5, 0.5], ["O", "32e", 0.2636, 0.2636, 0.2636]], "relaxed_in": "r²SCAN", "starting_structure": "a measured one from the Crystallography Open Database", "slab": {"atoms": 168, "thickness_A": 17.1, "surface_cell": {"a": 8.08, "b": 11.43, "gamma": 90.0}}}, "ground_state": {"method": "r²SCAN", "program": "dft", "energy_above_hull_meV_per_atom": 0, "magnetic_order": "none"}, "notes_on_the_results": {"notes": ["Relaxing forms new Al–O bonds of 1.81 Å in place of severed ones.", "It moves O atoms by up to 2.8 Å, so the values are of a face that has rearranged, and may no longer end as it was cut.", "The gap is wider than any in our tests, so the band edges may be off by more than in those."]}, "run_times": {"this_property": ["The learned potential PET-OMat, first guess at the structure, which DFT may not use (14 atoms): 8 s on 4 vCPUs (AMD EPYC).", "The learned potential PET-OMat, screening and relaxations of candidate slabs, 4 runs (at most 128 atoms): from 1.8 min (1 face) to 8.8 min (7 faces) on 16 vCPUs (AMD EPYC), summing to 17 min.", "r²SCAN single point, 13 runs: from 31 s (84 atoms, 6 k-points, cell with vacuum) to 35 min (126 atoms, 42 k-points, cell with vacuum) on 16 vCPUs, summing to 81 min.", "r²SCAN single point, 6 runs: from 10 s (14 atoms, 120 k-points) to 1.8 min (14 atoms, 1,512 k-points) on 4 vCPUs, summing to 4.2 min.", "r²SCAN relaxation in a fixed cell, 4 runs (cell with vacuum): from 2.4 min (84 atoms, 6 k-points, 4 steps) to 9.1 min (168 atoms, 4 k-points, 8 steps) on 16 vCPUs, summing to 29 min.", "r²SCAN single point with band energies, 2 runs (cell with vacuum): 8.3 min (168 atoms, 6 k-points, bands at 14 k-points) and 11 min (140 atoms, 8 k-points, bands at 18 k-points) on 16 vCPUs (AMD EPYC).", "r²SCAN single point with band energies (14 atoms, 4×4×4 k-mesh, bands at 1 k-point): 2 s on 4 vCPUs (Intel Xeon).", "HSE06 single point with band energies (14 atoms, 4×4×4 k-mesh, bands at 1 k-point): 10 s on 16 vCPUs (Intel Xeon).", "HSE06 single point, 2 runs (cell with vacuum): 24 min (84 atoms, 6 k-points) and 95 min (112 atoms, 4 k-points) on 16 vCPUs.", "Together these used 71 vCPU-hours.", "These runs were for 4 cuts of its faces together."]}}